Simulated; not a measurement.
{"property": "formation energy and charge levels of a defect in a 2D semiconductor or insulator", "host": "monolayer WSe₂ (2H)", "formula": "WSe2", "defect": "Sb on a site of W beside a vacancy on a site of Se", "symbol": "Sb_W–v_Se", "series": ["Atoms on a site of W, beside a vacancy on a site of Se, in monolayer WSe₂, with what is put in changing", "Monolayers with Sb on the site of a cation beside a vacancy on the site of an anion, with the host changing"], "method": "Plane-wave PAW DFT in our DFT code, on a free-standing monolayer that repeats only in its plane, with no symmetry and no vibrations. r²SCAN+rVV10 made 79 rough relaxations in a cell of 48 sites at one k-point, from different sites, remade bonds, random moves and net spins, and from the lowest neutral shapes among 120 relaxations in a learned potential. The search had no starts from the learned potential PET-MAD. In 3,051 other cases its starts gave a neutral form over 0.1 eV (4% of a typical gap) below the other first starts' in 1.0%, and such a form of another defect in 2.4%. That test covered only neutral states. r²SCAN+rVV10 relaxed the lowest few at each charge in the main cell of 108 sites at Γ, and HSE06, which has no dispersion here, relaxed the lowest few of those, and each charge's shape at the next. r²SCAN+rVV10 also tried HSE06's lowest. rev-vdW-DF2 relaxed only r²SCAN+rVV10's lowest, or failing that HSE06's. Each of these three functionals has its own lattice, which is held. Forces were brought under 0.025 eV/Å. The charges from −2 to +2 were tried. The screened hybrid is a single point on HSE06's structure. It is r²SCAN with a share of exact exchange that follows the sheet's calculated screening, from 6% at short range to 100% at long range. Spin–orbit coupling is only in the values that name it, which are single points with any moment along the normal. Each listed charge's lowest state in the main cell was tested by our DFT code's search for lower electronic states. A charged cell is corrected to a lone defect by our own form of the dielectric-slab correction (after Komsa and others, Phys. Rev. X 4, 031044), with r²SCAN+rVV10's static polarisabilities and the far atoms' potentials.", "lab_check_and_known_error": "This kind missed its lab check for levels, sites and ionisation energies, and passed it for the type of doping. The levels were measured by tunnelling in Mo and W dichalcogenides on substrates, while these sheets are free, and are themselves uncertain by 0.1 to 0.35 eV. With spin–orbit shifts added, HSE06's one-electron levels missed 21 measured depths by 0.30 eV on average (14% of the gap, against a mark of 10%), mostly by being shallower, and ordered 87% of clearly different pairs rightly. Its charge transition levels missed 12 by 0.29 eV (15%), the screened hybrid's by 0.27 (14%), and both ordered only 55% rightly. HSE06 had the measured type of doping in 24 of 26 cases, and the site, shape or spin in 10 of 14, some of them measured on thicker crystals, and two hosts' ionisation energies missed by 3% on average. Before doubtful measurements were set aside those were 25 of 29, 10 of 15 and, for three hosts, 6%. No formation energy was checked against a measurement. In r²SCAN+rVV10, and mostly in Mo and W dichalcogenides, a cell about twice as large moved formation energies and levels by 0.02 eV on average (under 1% of the mean energy or gap), though a shallow carrier's can move by 0.2. In that functional VASP repeated 49 formation energies to 0.02 eV on average (0.7% of their mean size), and 99 levels to under 0.01 eV (0.3% of the gap). In 59 cases from across this kind, a search with three times the starts found an HSE06 state that was over 0.1 eV lower (4% of a typical gap) at 10 of 195 charges, by up to 0.85 eV, though at none in a Mo or W dichalcogenide.", "definitions": "A defect counts as named while its guests stay near their sites and no other atom leaves its own by most of a bond. Other defects of the same atoms, such as swaps, weren't searched in full. Charge transition levels are thermodynamic, between the lowest shapes and spins found at each charge, and include the weakly screened energy of charging a sheet in vacuum. Of the band gaps, only the screened hybrid's and G₀W₀'s have that energy too, so a level just beyond another method's edge (a negative depth) can be inside a free sheet's gap. The screened hybrid's depths can be a few tenths of an eV too large, as its gap is mostly wider than G₀W₀'s and lacks spin–orbit coupling. A substrate or a dielectric would narrow the gap, and make donors and acceptors shallower. A carrier spreads over the cell if its mean weight on the outer half of the atoms is over 60% of that on all. A charge that is only such a carrier isn't counted, and a method that doesn't hold a charge has no value for its levels. A defect that is positive at mid-gap acts as a donor, and one that is negative as an acceptor, while a neutral one may still be a deep trap. There two charges are given where a level lies within 0.1 eV, and a neutral defect's spread carrier counts as given up. The screening length is 2π times the in-plane polarisability. One-electron levels are Kohn–Sham eigenvalues above that method's valence band, aligned by the far atoms with no charge correction. They're among the ten bands on either side of the last filled one, less those that spread over the cell. Without spin or spin–orbit coupling each holds two electrons. HSE06's solid reservoirs have r²SCAN+rVV10's cells, which are scaled to its own minimum unless they hold layers, chains or molecules. In a limit that is rich in one of the host's elements, the monolayer sets the other's, and no further compound is considered. A method in which the monolayer is unstable against its elements has no such limits. Heights count from the bent sheet, and nearest atoms are in Å from the defect's middle, with z along the normal. Moments are Hirshfeld's. A small v is a vacancy.", "notes": ["In r²SCAN+rVV10 the level to the charge +2 lies well inside the valence band, and isn't listed.", "In HSE06 the charge +1 is stable over less than 0.15 eV, which is within the method's error.", "In the screened hybrid the charge -2 is stable over less than 0.15 eV, which is within the method's error."], "host_values": {"lattice_constants_Å": {"HSE06": [3.287], "r²SCAN+rVV10": [3.299], "rev-vdW-DF2": [3.304]}, "bonds_in_HSE06_Å": {"W–Se": [2.52]}, "band_gap_eV": {"HSE06": 2.08, "screened hybrid": 2.58, "r²SCAN+rVV10": 1.7, "rev-vdW-DF2": 1.6, "r²SCAN+rVV10 with spin–orbit coupling": 1.41, "G₀W₀ from r²SCAN, on HSE06's structure": 2.35}, "valence_band_from_the_vacuum_eV": {"HSE06": -5.47, "screened hybrid": -5.77, "r²SCAN+rVV10": -5.34, "rev-vdW-DF2": -5.31, "r²SCAN+rVV10 with spin–orbit coupling": -5.09}, "static_screening_length_in_r²SCAN+rVV10_Å": 44.1, "formation_energy_eV_per_formula_unit": {"HSE06": -1.94, "r²SCAN+rVV10": -1.62, "rev-vdW-DF2": -1.48}}, "formation_energy_when_neutral_eV": {"from solid Sb (R-3m), bcc W and solid Se (P3_121)": {"HSE06": 6.46, "r²SCAN+rVV10": 6.07, "rev-vdW-DF2": 5.76}, "on the two limits": "They are lower bounds, since a guest's own compounds with the host's elements may form first, which can raise them by several eV.", "W-rich, with Sb from solid Sb (R-3m)": {"HSE06": 5.49, "r²SCAN+rVV10": 5.26, "rev-vdW-DF2": 5.02}, "Se-rich, with Sb from solid Sb (R-3m)": {"HSE06": 4.51, "r²SCAN+rVV10": 4.45, "rev-vdW-DF2": 4.28}}, "energy_to_part_it_into_its_two_neutral_defects_eV": {"HSE06": 1.48, "r²SCAN+rVV10": 1.46, "rev-vdW-DF2": 1.39}, "charge_with_the_Fermi_level_at_mid_gap": {"HSE06": "0 or -1", "screened hybrid": "0 or -1", "r²SCAN+rVV10": "0 or -1", "rev-vdW-DF2": "-1"}, "charges_stable_within_the_gap": {"HSE06": [1, 0, -1], "screened hybrid": [1, 0, -1, -2]}, "charge_transition_levels": [{"transition": "(+1/0)", "from_the_vacuum_eV": {"HSE06": -5.38, "screened hybrid": -5.39, "r²SCAN+rVV10": -5.37, "rev-vdW-DF2": -5.33, "r²SCAN+rVV10 with spin–orbit coupling": -5.33}, "above_the_valence_band_eV": {"HSE06": 0.09, "screened hybrid": 0.37, "r²SCAN+rVV10": -0.02, "rev-vdW-DF2": -0.02, "r²SCAN+rVV10 with spin–orbit coupling": -0.24}, "below_the_conduction_band_eV": {"HSE06": 1.98, "screened hybrid": 2.2, "r²SCAN+rVV10": 1.72, "rev-vdW-DF2": 1.62, "r²SCAN+rVV10 with spin–orbit coupling": 1.65}}, {"transition": "(0/-1)", "from_the_vacuum_eV": {"HSE06": -4.53, "screened hybrid": -4.55, "r²SCAN+rVV10": -4.56, "rev-vdW-DF2": -4.62, "r²SCAN+rVV10 with spin–orbit coupling": -4.54}, "above_the_valence_band_eV": {"HSE06": 0.94, "screened hybrid": 1.22, "r²SCAN+rVV10": 0.79, "rev-vdW-DF2": 0.7, "r²SCAN+rVV10 with spin–orbit coupling": 0.55}, "below_the_conduction_band_eV": {"HSE06": 1.14, "screened hybrid": 1.36, "r²SCAN+rVV10": 0.92, "rev-vdW-DF2": 0.9, "r²SCAN+rVV10 with spin–orbit coupling": 0.86}}, {"transition": "(-1/-2)", "from_the_vacuum_eV": {"HSE06": -3.23, "screened hybrid": -3.25, "r²SCAN+rVV10": -3.28, "rev-vdW-DF2": -3.34, "r²SCAN+rVV10 with spin–orbit coupling": -3.27}, "above_the_valence_band_eV": {"HSE06": 2.25, "screened hybrid": 2.51, "r²SCAN+rVV10": 2.06, "rev-vdW-DF2": 1.97, "r²SCAN+rVV10 with spin–orbit coupling": 1.82}, "below_the_conduction_band_eV": {"HSE06": -0.17, "screened hybrid": 0.06, "r²SCAN+rVV10": -0.36, "rev-vdW-DF2": -0.37, "r²SCAN+rVV10 with spin–orbit coupling": -0.41}}], "agreement_of_the_methods": "HSE06, r²SCAN+rVV10 and rev-vdW-DF2 agree on the sign of the formation energy from the elements, and span 0.70 eV, or 11% of the largest. HSE06, screened hybrid, r²SCAN+rVV10 and rev-vdW-DF2 agree on its charge at mid-gap, though a level lies close to there. From the vacuum, the 4 functionals' (+1/0) levels span 0.06 eV, or 3% of HSE06's gap. From the vacuum, the 4 functionals' (0/-1) levels span 0.09 eV, or 4% of HSE06's gap. From the vacuum, the 4 functionals' (-1/-2) levels span 0.11 eV, or 5% of HSE06's gap.", "states": [{"charge": 1, "method": "HSE06", "net_spin_μB": 0, "structure": "One Sb lies 0.43 Å along the normal and 0.73 Å sideways from a site of W, with 4 Se at 2.63, 2.66, 2.78 and 2.89 Å and 3 W at 2.75 and 3.05 (×2) Å. From it, that site's other neighbours are 1 Se at 3.45 Å. A site of Se is empty, and around it W–W is 3.22 Å, against 3.29 Å in the perfect sheet. The two sites are 2.52 Å apart. The sheet bends by 0.2 Å across the cell.", "Bader_charges_e": ["Sb +0.60"], "one_electron_levels_in_the_gap_eV": {"HSE06": ["0.71: up, empty, 58% on W, 39% on Se", "1.13: up, empty, 56% on W, 38% on Se, 7% on Sb", "1.26: up, empty, 64% on W, 30% on Se, 6% on Sb", "0.71: down, empty, 58% on W, 39% on Se", "1.13: down, empty, 56% on W, 38% on Se, 7% on Sb", "1.26: down, empty, 64% on W, 30% on Se, 6% on Sb"], "r²SCAN+rVV10 with spin–orbit coupling": ["0.22 (×2): empty", "0.60 (×2): empty", "0.69 (×2): empty"]}, "charge_correction_eV": 0.73, "nearest_atoms": ["Sb -0.17 -0.62 0.40", "Se -1.27 -2.18 -1.41", "Se 1.87 -2.31 1.54", "Se -1.62 -2.29 1.89", "W -1.51 1.72 -0.13", "Se 1.93 -2.35 -1.72", "W 1.71 1.69 -0.27", "Se 0.08 0.86 -1.95", "W -3.14 -1.20 0.09", "Se 3.25 0.59 1.45", "Se 1.74 3.42 1.55", "Se -3.09 0.74 1.67", "Se -1.45 3.49 1.61", "W -1.50 -4.16 0.13", "W 3.51 -1.35 -0.17", "W 1.91 -4.20 0.00", "Se -3.17 0.64 -1.67"], "next_states_found": [{"higher_by_eV": {"HSE06": 0.14}, "net_spin_μB": 2, "structure": "One Sb lies 0.40 Å along the normal and 0.66 Å sideways from a site of W, with 4 Se at 2.64, 2.67, 2.72 and 2.79 Å and 3 W at 2.75 and 3.08 (×2) Å. From it, that site's other neighbours are 1 Se at 3.41 Å. A site of Se is empty, and around it W–W is 3.22 Å, against 3.29 Å in the perfect sheet. The two sites are 2.52 Å apart."}]}, {"charge": 0, "method": "HSE06", "net_spin_μB": 1, "structure": "One Sb lies 0.23 Å along the normal and 0.65 Å sideways from a site of W, with 4 Se at 2.65, 2.69, 2.73 and 2.90 Å and 3 W at 2.78, 2.95 and 3.15 Å. From it, that site's other neighbours are 1 Se at 3.20 Å. A site of Se is empty, and around it W–W is 3.16 Å, against 3.29 Å in the perfect sheet. The two sites are 2.52 Å apart.", "largest_moments_μB": ["W 0.47", "W 0.27", "W -0.10", "Se 0.09", "W 0.09"], "Bader_charges_e": ["Sb +0.65"], "one_electron_levels_in_the_gap_eV": {"HSE06": ["0.19: up, filled, 62% on W, 34% on Se", "1.17: up, empty, 52% on W, 40% on Se, 8% on Sb", "1.51: up, empty, 65% on W, 29% on Se, 6% on Sb", "1.95: up, empty, 72% on W, 27% on Se", "0.12: down, filled, 58% on W, 36% on Se, 6% on Sb", "1.03: down, empty, 58% on W, 36% on Se, 6% on Sb", "1.26: down, empty, 55% on W, 39% on Se, 6% on Sb", "1.60: down, empty, 66% on W, 29% on Se, 6% on Sb"], "r²SCAN+rVV10 with spin–orbit coupling": ["0.40: empty", "0.62: empty", "0.70: empty", "0.93: empty", "1.00: empty"]}, "nearest_atoms": ["Sb -0.11 -0.64 0.17", "Se -1.42 -2.22 -1.51", "Se 1.82 -2.29 1.57", "W 1.63 1.71 -0.22", "Se -1.62 -2.25 1.77", "Se 1.87 -2.32 -1.71", "W -1.53 1.72 -0.17", "Se 0.04 0.89 -2.03", "Se 3.21 0.63 1.49", "W -3.21 -1.19 0.02", "Se 1.67 3.45 1.56", "Se -3.10 0.74 1.62", "Se -1.50 3.49 1.59", "W -1.60 -4.15 0.07", "W 3.46 -1.31 -0.12", "W 1.86 -4.17 -0.01", "Se -3.22 0.66 -1.71"]}, {"charge": -1, "method": "HSE06", "net_spin_μB": 0, "structure": "One Sb lies 0.55 Å sideways from a site of W, with 5 Se at 2.62, 2.81 (×2) and 2.84 (×2) Å and 4 W at 2.86 (×2) and 3.38 (×2) Å. A site of Se is empty, and around it W–W is 3.13 Å, against 3.29 Å in the perfect sheet. The two sites are 2.52 Å apart.", "Bader_charges_e": ["Sb +0.71"], "one_electron_levels_in_the_gap_eV": {"HSE06": ["0.05: filled, 63% on W, 35% on Se", "0.27: filled, 55% on W, 40% on Se, 5% on Sb", "0.35: filled, 64% on W, 26% on Se, 10% on Sb", "1.40: empty, 52% on W, 42% on Se, 6% on Sb", "1.79: empty, 66% on W, 28% on Se, 6% on Sb"], "r²SCAN+rVV10 with spin–orbit coupling": ["0.05 (×2): filled", "0.14 (×2): filled", "0.85 (×2): empty", "1.15 (×2): empty"]}, "charge_correction_eV": 0.75, "nearest_atoms": ["Sb 0.00 -0.67 -0.04", "Se 1.70 -2.23 1.61", "Se -1.70 -2.23 1.62", "Se 1.69 -2.25 -1.64", "Se -1.69 -2.25 -1.64", "Se 0.00 0.93 -2.11", "W -1.56 1.71 -0.20", "W 1.57 1.71 -0.21", "Se -3.15 0.72 1.56", "Se 3.15 0.72 1.55", "Se -1.58 3.48 1.56", "Se 1.58 3.48 1.56", "W 3.34 -1.19 -0.05", "W -3.34 -1.19 -0.05", "W 1.77 -4.12 0.00", "W -1.77 -4.12 0.01"]}, {"charge": -2, "method": "HSE06", "net_spin_μB": 1, "structure": "One Sb lies 0.54 Å sideways from a site of W, with 5 Se at 2.64, 2.82 (×2) and 2.87 (×2) Å and 4 W at 2.88 (×2) and 3.40 (×2) Å. A site of Se is empty, and around it W–W is 3.04 Å, against 3.29 Å in the perfect sheet. The two sites are 2.52 Å apart.", "largest_moments_μB": ["W 0.18", "W 0.17", "W 0.13", "W 0.12", "Se 0.05", "Se 0.05"], "Bader_charges_e": ["Sb +0.74"], "one_electron_levels_in_the_gap_eV": {"HSE06": ["0.14: up, filled, 62% on W, 36% on Se", "0.38: up, filled, 64% on W, 27% on Se, 9% on Sb", "0.49: up, filled, 51% on W, 42% on Se, 6% on Sb", "1.03: up, filled, 52% on W, 41% on Se, 6% on Sb", "2.04: up, empty, 69% on W, 26% on Se, 5% on Sb", "0.23: down, filled, 58% on W, 39% on Se", "0.51: down, filled, 51% on W, 43% on Se, 7% on Sb", "0.59: down, filled, 63% on W, 26% on Se, 11% on Sb", "1.51: down, empty, 55% on W, 40% on Se, 5% on Sb"], "r²SCAN+rVV10 with spin–orbit coupling": ["0.04: filled", "0.18: filled", "0.26 (×2): filled", "0.32: filled", "0.75: filled", "0.96: empty", "1.37: empty", "1.41: empty"]}, "charge_correction_eV": 3.01, "nearest_atoms": ["Sb 0.00 -0.68 -0.06", "Se 1.73 -2.22 1.64", "Se -1.72 -2.22 1.64", "Se 1.72 -2.25 -1.65", "Se -1.72 -2.25 -1.65", "Se 0.00 0.95 -2.13", "W -1.52 1.76 -0.21", "W 1.52 1.76 -0.21", "Se 3.12 0.72 1.53", "Se -3.11 0.72 1.53", "Se -1.56 3.50 1.56", "Se 1.57 3.50 1.56", "W 3.35 -1.22 -0.04", "W -3.35 -1.22 -0.04", "W 1.74 -4.13 0.01", "W -1.74 -4.12 0.01", "Se -3.27 0.67 -1.72"]}], "lowest_neutral_shapes_of_the_search": [{"method": "r²SCAN+rVV10, roughly, in the small cell", "above_the_lowest_eV": 0.0, "net_spin_μB": 1, "structure": "One Sb lies 0.30 Å along the normal and 0.66 Å sideways from a site of W, with 4 Se at 2.68, 2.70, 2.74 and 2.88 Å and 3 W at 2.77, 2.97 and 3.16 Å. From it, that site's other neighbours are 1 Se at 3.24 Å. A site of Se is empty, and around it W–W is 3.18 Å, against 3.30 Å in the perfect sheet. The two sites are 2.52 Å apart."}, {"method": "r²SCAN+rVV10, roughly, in the small cell", "above_the_lowest_eV": 0.99, "net_spin_μB": 1, "structure": "One Sb lies 0.10 Å along the normal and 0.58 Å sideways from a site of W, with 5 Se at 2.59 (×3), 2.60 and 2.74 Å and 4 W at 2.92 (×2) and 3.50 (×2) Å. A site of Se is empty, and around it W–W is 3.42 Å, against 3.30 Å in the perfect sheet. The two sites are 2.52 Å apart."}, {"method": "r²SCAN+rVV10, roughly, in the small cell", "above_the_lowest_eV": 2.15, "net_spin_μB": 1, "structure": "One Se lies 1.56 Å from the sheet's middle plane, in a hollow, with 1 Sb at 2.55 Å, 2 W at 2.63 and 2.66 Å and 1 Se at 2.66 Å. One Sb lies 0.15 Å along the normal and 0.64 Å sideways from a site of W, with 5 Se at 2.55 (×2), 2.57, 2.63 and 2.80 Å and 4 W at 2.85, 2.90 and 3.52 (×2) Å. A site of Se is empty, and around it W–W is 3.53 Å, against 3.30 Å in the perfect sheet. A site of Se is empty, and around it W–W is 3.56 Å, against 3.30 Å in the perfect sheet."}], "run_times": ["r²SCAN+rVV10 single point in our DFT code (48 atoms): 18 s on 4 vCPUs (AMD EPYC).", "r²SCAN+rVV10 rough relaxations of the search, up to eight in turn, in our DFT code, 18 runs (47 atoms): 82 to 1,807 s each on 4 vCPUs (AMD EPYC 9755).", "relaxations with a learned potential, and not DFT (47 atoms): 3 s on one shared H100.", "r²SCAN+rVV10 single point in our DFT code, 6 runs (107 to 108 atoms): 36 to 145 s each on 16 vCPUs (AMD EPYC, AMD EPYC 9755, Intel Xeon 6975P-C).", "r²SCAN+rVV10 relaxation in our DFT code, 8 runs (107 atoms): 118 to 545 s each on 16 vCPUs (AMD EPYC 9755, Intel Xeon 6975P-C).", "HSE06 single point in our DFT code (108 atoms): 14 s on one H200.", "HSE06 relaxation in our DFT code, 10 runs (107 atoms): 13 to 44 s each on one H100.", "HSE06 search for a lower electronic state in our DFT code, 4 runs (107 atoms): 42 to 91 s each on one H100.", "r²SCAN+rVV10 search for a lower electronic state in our DFT code, 4 runs (107 atoms): 450 to 786 s each on 16 vCPUs (AMD EPYC 9755).", "screened hybrid single point in our DFT code (108 atoms): 24 s on one H100.", "screened hybrid single point with a search for a lower electronic state in our DFT code, 4 runs (107 atoms): 46 to 129 s each on one H100.", "rev-vdW-DF2 single point in our DFT code (108 atoms): 27 s on 16 vCPUs (AMD EPYC).", "rev-vdW-DF2 relaxation with a search for a lower electronic state in our DFT code, 4 runs (107 atoms): 96 to 358 s each on 16 vCPUs (AMD EPYC 9755, Intel Xeon 6975P-C).", "r²SCAN+rVV10 spin–orbit single point in our DFT code (108 atoms): 14 s on one H100.", "r²SCAN+rVV10 spin–orbit single point with a search for a lower electronic state in our DFT code, 4 runs (107 atoms): 19 to 49 s each on one H100."]}